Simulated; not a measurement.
{"formula": "CsK2PdF5", "space_group": "P4/mbm", "property": "Seebeck coefficient against doping and temperature", "of": {"carriers": "electrons"}, "method": {"name": "Boltzmann equation at a constant relaxation time, on HSE06's bands with spin–orbit coupling, as our own script fitted them to its levels and r²SCAN's", "program": "The DFT code and BoltzTraP2 26.3.1", "known_error": "In our only tests with gaps over 1 eV in r²SCAN, on three oxides and TiCoSb, whose gaps reach 2.2 eV, it fell short of all 14 measured coefficients, typically by a third."}, "notes": ["BoltzTraP2 interpolated the bands from 27 k-points that symmetry leaves distinct, and misses further points near the edges by about 1 meV.", "Each mass is that of one parabolic band with as many electrons and the same conductivity or Seebeck coefficient.", "While one sign of carrier conducts, the coefficient depends on how the relaxation time changes with energy, and not on its length. The second set of values has scattering in proportion to the density of states, which in doped crystals missed measurements by more, nearly always falling short, and sometimes had the wrong sign.", "Doping only moves the Fermi level in the static crystal's bands, which is crude at 10²¹ per cm³. Phonon drag and polarons are left out, and whether the crystal can be so doped or so heated isn't calculated.", "The remaining notes are on the crystal's structure and ground state.", "In our tests on compounds of Rh, Ir, Pd, Pt or Au with oxygen or a halogen, the gap in r²SCAN was typically 30 to 50% narrower than HSE06's, which may itself be too wide."], "caution": "Some of these results are doubtful; see the notes after them.", "structure": {"cell": {"a": 7.317, "c": 6.211}, "sites": [["Cs", "2a", 0, 0, 0], ["K", "4h", 0.1753, 0.6753, 0.5], ["Pd", "2d", 0, 0.5, 0], ["F", "2b", 0, 0, 0.5], ["F", "8k", 0.3681, 0.8681, 0.2269]], "relaxed_in": "r²SCAN", "starting_structure": "a calculated one from the Materials Project"}, "values": {"net_doping_per_cm3": [1e+18, 1e+19, 1e+20, 1e+21], "seebeck_coefficient_microvolt_per_K": {"300 K": [-807, -608, -409, -204], "600 K": [-810, -611, -412, -207], "900 K": [-810, -612, -412, -207]}, "seebeck_coefficient_with_scattering_by_density_of_states_microvolt_per_K": {"300 K": [-817, -618, -419, -214], "600 K": [-814, -615, -416, -211], "900 K": [-813, -614, -415, -210]}, "seebeck_coefficient_by_axis_microvolt_per_K": {"a": {"300 K": [-755, -556, -357, -154], "600 K": [-787, -588, -390, -186], "900 K": [-798, -599, -400, -196]}, "c": {"300 K": [-808, -609, -410, -206], "600 K": [-810, -612, -413, -208], "900 K": [-810, -612, -413, -208]}}, "conductivity_over_relaxation_time_1e18_per_ohm_m_s": {"300 K": [0.0015, 0.015, 0.15, 1.4], "600 K": [0.00091, 0.0091, 0.091, 0.85], "900 K": [0.00064, 0.0064, 0.064, 0.59]}, "conductivity_over_relaxation_time_by_axis_1e18_per_ohm_m_s": {"a": {"300 K": [4.7e-05, 0.00047, 0.0046, 0.038], "600 K": [2.2e-05, 0.00022, 0.0021, 0.019], "900 K": [1.4e-05, 0.00014, 0.0014, 0.013]}, "c": {"300 K": [0.0043, 0.043, 0.43, 4.1], "600 K": [0.0027, 0.027, 0.27, 2.5], "900 K": [0.0019, 0.019, 0.19, 1.8]}}, "fermi_level_above_the_conduction_band_bottom_eV": {"300 K": [-0.21, -0.15, -0.09, -0.03], "600 K": [-0.44, -0.33, -0.21, -0.08], "900 K": [-0.68, -0.51, -0.33, -0.14]}, "conductivity_mass_in_electron_masses": {"300 K": [19, 19, 19, 20], "600 K": [31, 31, 31, 33], "900 K": [44, 44, 44, 48]}, "seebeck_mass_in_electron_masses": {"300 K": [11, 11, 11, 10], "600 K": [5.8, 5.8, 5.7, 5.1], "900 K": [3.9, 3.9, 3.8, 3.4]}, "highest_power_factor_over_relaxation_time_1e10_W_per_m_K2_s": {"300 K": 5.8, "600 K": 3.6, "900 K": 2.5}, "doping_at_that_power_factor_per_cm3": {"300 K": 1e+21, "600 K": 1e+21, "900 K": 1e+21}, "seebeck_coefficient_at_that_power_factor_microvolt_per_K": {"300 K": -204, "600 K": -207, "900 K": -207}, "gap_of_these_bands_eV": 4.56}, "ground_state": {"method": "r²SCAN", "program": "dft", "energy_above_hull_meV_per_atom": 0, "magnetic_order": "none"}, "notes_on_the_results": {"notes": ["The electrons are so heavy that they may hop rather than move in bands, which the calculation assumes.", "The bands are r²SCAN's, corrected by a fit to HSE06's own levels at 20 k-points. Near the edges the fit misses a point that is left out of it by about 6 meV, on average.", "The bands have a gap of 4.56 eV, against a gap of 2.65 eV in r²SCAN with spin–orbit coupling.", "Within 0.3 eV of their bottom, the conduction bands have minima at R (one valley, shared by 2 bands). Valleys with a barrier of under 15 meV between them count as one.", "The values without an axis are for grains of all orientations side by side. It can conduct under 5% as well in the plane of a and b as it does at best, so the coefficient there is of little use.", "The highest power factor is sought among the dopings of 10¹⁷ to 10²¹ per cm³ that give the coefficient the carriers' own sign, and leave the Fermi level within 0.5 eV of the gap. At 300, 600 and 900 K it is still rising at one of those limits."]}, "run_times": {"this_property": ["r²SCAN+SOC single point with band energies, 4 runs (18 atoms, 36 k-points): from 12 s (bands at 6 k-points) to 20 s (bands at 32 k-points) on 16 vCPUs (AMD EPYC), summing to 63 s.", "Gaussian-process model of a hybrid's correction to the bands, 3 runs: 1 s each on 4 vCPUs (Intel Xeon), summing to 3 s.", "HSE06+SOC single point with band energies, 2 runs (18 atoms, 3×3×3 k-mesh, bands at 7 k-points, light settings): 49 s to 2.5 min each on 32 vCPUs (AMD EPYC).", "BoltzTraP2, band interpolation and Boltzmann transport (18 atoms, 16 bands, 27 irreducible k-points): 4 s on 4 vCPUs (Intel Xeon).", "BoltzTraP2, band interpolation and search for valleys (18 atoms, 16 bands, 27 irreducible k-points): 2 s on 4 vCPUs (Intel Xeon).", "Together these used 2.0 vCPU-hours."]}}